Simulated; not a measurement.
{"formula": "MgNi2Zn", "space_group": "I4/mmm", "property": "relaxed structure and formation energy", "method": {"name": "r²SCAN", "program": "dft", "known_error": "On alloys and other crystals with few anions or none in our tests, it missed measured formation enthalpies by 0.05 eV per atom and volumes by 1.5% on average. Its competing phases and elements may have used any of our builds. Put on one zero, their energies agreed within 0.13 meV per atom in nine of ten, but about one magnetic run in fifty ended in another state."}, "notes": ["A learned potential took the relaxation's first steps, and DFT finished it. No distortion of lower symmetry was looked for, except any that an order of spins or orbitals brings, so the crystal may be unstable against one.", "The hull is built from a list of measured and predicted phases of these elements, in the same method. Most of those were relaxed by a learned potential and then loosely by DFT, which in a few left the potential's cell as it was.", "In our tests the cohesive energies of 22 transition metals missed by 0.4 eV per atom on average, and a compound carries its elements' errors in proportion.", "The states at the Fermi level are averaged over about 0.1 eV.", "The formation energy is relative to hcp Mg, ferromagnetic fcc Ni and hcp Zn."], "values": {"formation_energy_eV_per_atom": -0.176, "energy_above_hull_meV_per_atom": 46, "cohesive_energy_eV_per_atom": 3.3, "band_gap_eV": 0.0, "states_at_fermi_level_per_eV_per_atom": 0.27, "unenhanced_sommerfeld_coefficient_mJ_per_K2_per_mol_of_atoms": 0.64, "density_g_per_cm3": 6.93, "volume_Å3_per_atom": 12.41, "magnetic_order": "none", "dimensions_of_bonding": 3, "is_polar": false, "nearest_neighbours_Å": {"Mg–Ni": 2.54, "Ni–Zn": 2.54}, "neighbours": {"Mg": "8 Ni at 2.54 Å and 4 Zn at 2.80 Å", "Ni": "4 Mg at 2.54 Å, 4 Zn at 2.54 Å and 4 Ni at 2.80 Å", "Zn": "8 Ni at 2.54 Å and 4 Mg at 2.80 Å"}, "shortest_distances_of_other_pairs_Å": {"Mg–Mg": 3.96, "Zn–Zn": 3.96}, "lowest_mixture_of_other_formulas": [{"formula": "MgNi2", "space_group": "P6_3/mmc", "share_of_atoms": 0.375, "formation_energy_eV_per_atom": -0.167, "structure_is_from": "the Materials Project"}, {"formula": "MgNiZn", "space_group": "Imma", "share_of_atoms": 0.375, "formation_energy_eV_per_atom": -0.257, "structure_is_by_analogy": true}, {"formula": "NiZn", "space_group": "P4/mmm", "share_of_atoms": 0.25, "formation_energy_eV_per_atom": -0.254, "structure_is_from": "the Materials Project"}], "energy_above_that_mixture_meV_per_atom": 46}, "structure": {"cell": {"a": 3.955, "c": 6.345}, "sites": [["Mg", "2a", 0, 0, 0], ["Ni", "4d", 0, 0.5, 0.25], ["Zn", "2b", 0, 0, 0.5]], "relaxed_in": "r²SCAN", "before_relaxation": {"source": "a calculated one from the Alexandria database", "space_group": "I4/mmm", "cell": {"a": 3.927, "c": 6.709}, "sites": [["Mg", "2a", 0, 0, 0], ["Ni", "4d", 0, 0.5, 0.25], ["Zn", "2b", 0, 0, 0.5]]}}, "notes_on_the_results": {"notes": ["Another structure of this formula, one from the Materials Project in space group Fm-3m, lies 4 meV per atom above the crystal, which counts as a tie, and has nearly the same volume.", "No lower state came from starting with parallel spins."]}, "run_times": {"relaxation_and_ground_state": ["The learned potential PET-OMat, first guess at the structure, which DFT may not use (4 atoms): 12 s on 4 vCPUs (AMD EPYC).", "r²SCAN single point, 4 runs (4 atoms): from 5 s (9×9×9 k-mesh, light settings) to 8 s (9×9×9 k-mesh, spin-polarised, light settings) on 4 vCPUs (AMD EPYC), summing to 25 s.", "r²SCAN relaxation (4 atoms, 800 k-points, 5 steps): 7 s on 4 vCPUs (AMD EPYC).", "r²SCAN relaxation (4 atoms, 17×17×17 k-mesh, 6 steps): 14 s on 16 vCPUs (AMD EPYC).", "r²SCAN single point with band energies (4 atoms, 864 k-points, bands at 424 k-points): 11 s on 4 vCPUs (AMD EPYC).", "Together these used 7.4 vCPU-minutes."]}}